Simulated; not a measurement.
{"formula": "Sr2Ti2O5", "space_group": "Cmmm", "property": "electric field gradients and quadrupole couplings", "method": {"name": "r²SCAN+U (U = 1.4 eV on Ti)", "program": "dft", "known_error": "In our tests on 74 crystals, none a known magnet or with a U, 83 quadrupole couplings lay typically 10% from the measured ones, but small ones can be far off, and in four salts with nearly degenerate d orbitals Fe's Mössbauer splittings were mostly 1.6 to 3 times too large."}, "notes": ["The gradients are for atoms at rest. Vzz is the tensor's principal value of largest size. A coupling is the size of eQVzz/h, for the isotope's tabulated quadrupole moment Q (Stone, IAEA, INDC(NDS)-0833, 2021). A site's number counts its element's sites in the structure's order.", "The gradients are those of the magnetic state, whose order, uneven filling of the orbitals or slight distortion can give a site a gradient or an asymmetry that the structure's symmetry forbids. Where it makes a site's atoms differ, the largest is given. An NQR line leaves out the hyperfine field of that order, which would split it.", "The remaining notes are on the crystal's structure and ground state.", "r²SCAN+U can choose the wrong magnetic order, or give one to a crystal that really has none.", "A U can give moments to a compound with one d electron that really has none, as it does the metal SrVO₃, and VO₂, whose ions really pair."], "caution": "Some of these results are doubtful; see the notes after them.", "structure": {"cell": {"a": 7.685, "b": 8.054, "c": 3.85}, "sites": [["Sr", "4i", 0, 0.2579, 0], ["Ti", "4h", 0.2467, 0, 0.5], ["O", "2c", 0.5, 0, 0.5], ["O", "4f", 0.25, 0.25, 0.5], ["O", "4g", 0.2077, 0, 0]], "relaxed_in": "r²SCAN+U (U = 1.4 eV on Ti)", "starting_structure": "a calculated one from the Materials Project"}, "values": {"sites": {"Sr": {"Vzz_1e21_V_per_m2": 1.32, "asymmetry": 0.55, "isotope": "87Sr", "quadrupole_coupling_size_MHz": 9.7, "highest_NQR_line_MHz": 1.58}, "Ti": {"Vzz_1e21_V_per_m2": 3.05, "asymmetry": 0.91, "Vzz_axis": "along a (towards a neighbouring O)", "isotope": "49Ti", "quadrupole_coupling_size_MHz": 18.2, "highest_NQR_line_MHz": 3.56}, "O1": {"Vzz_1e21_V_per_m2": -3.86, "asymmetry": 0.26, "isotope": "17O", "quadrupole_coupling_size_MHz": 2.39, "highest_NQR_line_MHz": 0.708}, "O2": {"Vzz_1e21_V_per_m2": 2.04, "asymmetry": 0.62, "isotope": "17O", "quadrupole_coupling_size_MHz": 1.26, "highest_NQR_line_MHz": 0.356}, "O3": {"Vzz_1e21_V_per_m2": -2.24, "asymmetry": 0.04, "isotope": "17O", "quadrupole_coupling_size_MHz": 1.39, "highest_NQR_line_MHz": 0.417}}}, "ground_state": {"method": "r²SCAN+U", "program": "dft", "energy_above_hull_meV_per_atom": 79, "magnetic_order": "antiferromagnetic"}, "notes_on_the_results": {"notes": ["At Sr, O1, O2 and O3, a coarser mesh of k-points may change the gradient by up to a quarter, or by 0.04 × 10²¹ V/m² where it is small.", "Where the asymmetry is near 1, Vzz's sign and axis say little.", "The remaining notes are on the crystal's structure and ground state.", "Another structure of this formula, one from the Materials Project in space group Cm, lies 16 meV per atom below the crystal.", "The lowest calculated mixture of competing phases rests on the fitted energy of Ti, with which that metal's compounds are usually off by 0.1 eV for each of its atoms, and seldom by over 0.3. Alloys and other metal-rich compounds of Ti are left out in r²SCAN+U, and one of them might lower the mixture.", "The electrons with a U may settle in several states, and this is the lowest that a search found in this cell.", "The crystal comes out as a metal with its U, which suits insulators: a U favours moments, and an order of charges or orbitals that would open a gap can be missed."]}, "run_times": {"this_property": ["r²SCAN+U single point with electric field gradients, 2 runs (18 atoms, spin-polarised): 31 s (392 k-points) and 47 s (810 k-points) on 16 vCPUs (AMD EPYC)."]}}